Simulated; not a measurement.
{"formula": "Dy2O3", "space_group": "Ia-3", "property": "point defect", "of": {"defect": "interstitial Fe"}, "method": {"name": "DD-RSH-CAM supercell at one k-point, with the atoms relaxed from where r²SCAN left them after a search in PBEsol, and corrected for its size, with r²SCAN's changes of energy in a larger supercell of 160 atoms", "program": "VASP 6.6.1, with our DFT code for the band gap and the permittivities, and pydefect 0.10.1 for the correction", "known_error": "Only four levels of V to Ni in semiconductors were checked, which were 0.5 eV from measured ones on average and up to 1.2; those tests had no larger supercell and no relaxation in the hybrid. This method failed a later check on impurities of many sorts, though it would have passed without the cases in Ge. It missed 6 of 24 measured levels, and we allowed at most a fifth. With each missed one put at a band edge, it was off by 19% of the gap on average, and a guess of mid-gap by 28%. That leaves out 82 more, which it hadn't settled or hadn't been run for. Of the 17 in hosts other than Ge it missed 3, and was off by 14%, against that guess's 25%."}, "notes": ["Where Fe has a partly filled d or f shell, its levels are less sure, since its starting structures and spins come from semilocal functionals, and a hybrid too can misplace such a shell.", "Only its likeliest places were calculated, so a lower one may have been missed. Only the nearest neighbours are listed, so longer bonds may be left out.", "The remaining notes are on the crystal's structure and ground state.", "Dy is calculated as trivalent, with its 4f electrons held in the core, so their moment and levels are left out. Its PAW file is pslibrary's, regenerated with an added f projector that was set by agreement with VASP.", "The gap in r²SCAN is usually too narrow, but the 4f levels that are left out, above all Pr's and Tb's, can really lie inside a wide gap, and make the real one narrower still."], "caution": "Some of these results are doubtful; see the notes after them.", "structure": {"cell": {"a": 10.598}, "sites": [["Dy", "8a", 0, 0, 0], ["Dy", "24d", 0.2825, 0, 0.25], ["O", "48e", 0.0986, 0.141, 0.6295]], "relaxed_in": "r²SCAN", "starting_structure": "a calculated one from the Materials Project"}, "values": {"host_band_gap_eV": 6.91, "stable_charges": [3, 2, 1, 0, -1], "transition_levels": [{"charges": "+3/+2", "above_valence_band_eV": 2.94, "below_conduction_band_eV": 3.97}, {"charges": "+2/+1", "above_valence_band_eV": 5.16, "below_conduction_band_eV": 1.76}, {"charges": "+1/0", "above_valence_band_eV": 6.22, "below_conduction_band_eV": 0.69}, {"charges": "0/-1", "above_valence_band_eV": 6.39, "below_conduction_band_eV": 0.52}], "capture_of_a_carrier": {"charge_before": 3, "captures": "electron", "zero_phonon_line_eV": 3.97, "relaxation_energy_eV": 1.42, "mean_phonon_energy_meV": 59, "huang_rhys_factor": 24.0, "classical_barrier_to_nonradiative_capture_eV": 1.14, "emission_peak_if_radiative_eV": 2.54, "emission_width_at_300_K_eV": 0.76}}, "ground_state": {"method": "r²SCAN", "program": "our DFT code", "energy_above_hull_meV_per_atom": 0, "magnetic_order_without_4f_moments": "none"}, "notes_on_the_results": {"notes": ["Charges from +4 to −2 were calculated, in a supercell of 80 atoms whose images lie 10.6 Å apart. There, at one mean-value k-point, away from Γ, VASP relaxed 41 defect structures with PBEsol, and then, with r²SCAN, the best at each charge that the defect held. A relaxation stops, often at its first step in the second functional, once it is predicted to gain under 4 meV more in the first or 8 meV in the second, and that gain is counted. One that runs out of steps may have up to 50 meV left. The size correction (after Kumagai and Oba) uses a static permittivity of 12.8.", "VASP then relaxed the perfect cell and seven of the defect's structures in DD-RSH-CAM, on the same lattice. The perfect cell's atoms moved by up to 0.02 Å, which gained 0.08 eV, and the defect's structures were given the same moves beforehand. The valence-band top is the perfect cell's highest level, moved by r²SCAN's step from its k-point to the true top. The gap of 6.91 eV is DD-RSH-CAM's by our DFT code on r²SCAN's structure, plus the 0.02 eV by which relaxing widened it at the cell's k-point. The 4f electrons of Dy are held in the core, so any band edge, level or trapping that they would bring is left out. DD-RSH-CAM's share of exact exchange falls from 100% at short range to 26% at long range, which is the inverse of the crystal's electronic permittivity, and is half way between at 0.4 Å.", "With r²SCAN, VASP also relaxed the states that are stable or nearly so in a larger supercell, of 160 atoms whose images lie 15.0 Å apart, and corrected them likewise. That changed their energies by +0.22 eV at +4, +0.09 eV at +3, 0.00 eV at +2, −0.01 eV at +1, −0.02 eV at 0, −0.05 eV at −1 and −0.07 eV at −2. DD-RSH-CAM wasn't run in that cell, and its energies at those charges are given the same changes. A still larger cell might move a level by up to as much again, either way.", "As the Fermi level rises through the gap, the defect's charge goes from +3 to +2, then +1, then 0, then −1. (+3/+2) lies 2.94 eV above the valence-band top and 3.97 eV below the conduction-band bottom. (+2/+1) lies 5.16 eV above the valence-band top and 1.76 eV below the conduction-band bottom. (+1/0) lies 6.22 eV above the valence-band top and 0.69 eV below the conduction-band bottom. (0/−1) lies 6.39 eV above the valence-band top and 0.52 eV below the conduction-band bottom.", "Counting from the valence-band top, the study from r²SCAN's energies, in HSE06's gap of 5.5 eV, has (+4/+3) at 0.57 eV; (+3/+2) at 1.60 eV; (+2/+1) at 2.81 eV; (+1/0) at 4.62 eV; (0/−1) at 5.03 eV. That puts (+4/+3) 4.91 eV, (+3/+2) 3.88 eV, (+2/+1) 2.67 eV, (+1/0) 0.87 eV and (0/−1) 0.46 eV below HSE06's conduction-band bottom.", "At a charge of +2, with four unpaired electrons and 92% of the atoms' spin on one Fe, it has 6 O at 2.07 to 2.24 Å. At a charge of +1, with three unpaired electrons and 89% of the atoms' spin on one Fe, it has 6 O at 2.27 Å. At a charge of +3, with five unpaired electrons and 86% of the atoms' spin on one Fe, it has 6 O at 2.05 Å. At a charge of 0, with two unpaired electrons and 80% of the atoms' spin on one Fe, it has 4 O at 2.04 to 2.31 Å. At a charge of −1, with one unpaired electron and 70% of the atoms' spin on one Fe, it has 4 O at 2.05 to 2.38 Å.", "The defect's own relaxation in DD-RSH-CAM gained 0.09 eV at +4, 0.12 eV at +3, 0.04 eV at +2, 0.02 eV at +1, 0.46 eV at 0, 0.41 eV at −1 and 0.66 eV at −2.", "At a charge of +3 the defect can capture an electron from the conduction-band bottom, which frees 3.97 eV. The atoms then move, by 3.4 amu^½ Å in mass-weighted distance, and give 1.42 eV to phonons, so the emission peaks at 2.54 eV. Of that relaxation, 0.30 eV is the correction for the cell's size, mostly for the ions' polarisation beyond it. The motion and its forces are only those within the cell. By the forces that set off that motion, the phonons' mean energy is 59 meV, and so the Huang–Rhys factor is 24. That makes the band 0.68 eV wide at half its height in the cold, and 0.76 eV at 300 K. The two states' parabolas cross 1.1 eV up, which is the classical barrier to capture without light. Any error in DD-RSH-CAM's gap passes into these energies. Stiff modes rule the phonons' mean energy, so the Huang–Rhys factor is a lower bound. This isn't the light of a transition within Fe's own d or f shells, which wasn't calculated. This hybrid's light wasn't checked against measurement.", "In r²SCAN another spin lay about as low at a charge of +4 and +3. The hybrid may not have been run with that spin, so such a charge may be more stable than it seems here.", "The charge 0 is stable by only 0.08 eV, which is within this method's error, so it may not be stable at all. In our tests on nine oxides of Zn, Cd or main-group metals, DD-RSH-CAM's gap was always wider than the measured one, by 0.7 eV on average. So this gap may be too wide, and levels may lie nearer one edge or both than is given.", "The functionals r²SCAN, HSE06 and DD-RSH-CAM agree that this defect can turn positive (a donor level) or negative (an acceptor level), but not on its charges: in r²SCAN it is stable at a charge of +4, +3, +2, +1, 0 and −1; in HSE06 and DD-RSH-CAM at +3, +2, +1, 0 and −1. A level counts here however deep it is, and needn't dope the crystal. Further charges may be stable in r²SCAN. Of the levels that can be compared, (+2/+1) differs most: r²SCAN, HSE06 and DD-RSH-CAM put it 51%, 56% and 75% of the way up their gaps, and differ by 24% of the gap. These results aren't independent: each hybrid starts from r²SCAN's structures and spins and tries no other charge, and r²SCAN takes HSE06's band edges.", "Across a series of dopants between the atoms in this crystal, r²SCAN, HSE06 and DD-RSH-CAM mostly agree on the trend of the levels that all three give as values. Among 8 dopants, 32 pairs of those levels have the same charges and lie at least 5% of the gap apart in some functional, and all three put 27 of these pairs in the same order. That leaves out any level that one of them doesn't settle, on which they may agree less. On whether a dopant can turn positive, negative, both or neither anywhere in the gap, they agree for 7 of the 7 whose stable charges all three give.", "The remaining notes are on the crystal's structure and ground state.", "Only estimates put some other structures of this formula higher, so one may still be lower. They rest partly on a stored DFT result in VASP's r²SCAN+rVV10, shifted by a fit to the scale of our DFT code's r²SCAN, and partly on a structure that a learned potential relaxed, and DFT didn't."]}, "run_times": {"this_property": ["Our DFT code, r²SCAN DFPT permittivity and Born charges with their ground state (40 atoms, 3×3×3 k-mesh): 87 s on 16 vCPUs (AMD EPYC).", "Our DFT code, RPA@r²SCAN dielectric matrix at one q-point with its ground state (40 atoms, 1 k-point, 2,483 empty bands, 100 eV screening cutoff): 50 s on 16 vCPUs (AMD EPYC).", "Our DFT code, DD-RSH-CAM single point (40 atoms, 2×2×2 k-mesh): 90 s on 16 vCPUs (AMD EPYC).", "Our DFT code, DD-RSH-CAM's screened stand-in single point with band energies (40 atoms, 2×2×2 k-mesh, bands at 2 k-points): 3.1 min on 16 vCPUs (AMD EPYC).", "Our DFT code, r²SCAN single point (40 atoms, 3×3×3 k-mesh): 10 s on 4 vCPUs (AMD EPYC).", "Our DFT code, HSE06 single point with band energies (40 atoms, 2×2×2 k-mesh, bands at 2 k-points): 2.6 min on 16 vCPUs (AMD EPYC).", "Our DFT code, r²SCAN single point with band energies (40 atoms, 32 k-points, bands at 4 k-points): 18 s on 4 vCPUs (AMD EPYC).", "Our DFT code, r²SCAN DFPT Γ-point phonons, permittivity and Born charges with their ground state (40 atoms, 3×3×3 k-mesh): 9.3 min on 16 vCPUs (AMD EPYC).", "pydefect, finite-size charge corrections, 62 runs: 1 to 4 s each on 4 vCPUs (AMD EPYC), summing to 2.5 min.", "Its runs, timed or not, include those on the perfect crystal, and the semilocal search for the defect's structures."]}}